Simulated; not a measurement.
{"formula": "K4Cu3MgF12", "space_group": "Cmmm", "property": "orbital make-up of the electronic states", "method": {"name": "r²SCAN+U (U = 3 eV on Cu), with Löwdin's projections of the states", "program": "our DFT code", "known_error": "In our tests on eleven compounds of Cr to Ni, VASP's U, which acts on other orbitals than our DFT code's, gave the d states 1 to 9 points more of the valence edge, in one made the lowest empty state another band's, and moved the d states' centre up by up to 0.4 eV and the anion's p down by up to 0.6 in the five where those were compared, while another choice of orbitals often changes a share by 10 to 60% of itself."}, "notes": ["Our DFT code projects the states on free atoms' orbitals, made orthogonal by Löwdin's method, and our own script averages over energy, so counts and shares are approximate.", "A shell's centre is the mean energy of the middle 80% of its filled states, over all its element's atoms, and its marks are the means around their 10% and 90% points. Its count includes its share of the bonds, so a formally empty shell has one too.", "What a shell has below the lowest energy that is counted, as in the 2s bands of N, O and F, is left out, so its count can be short.", "Energies are from the valence-band top, and states are counted down to −12 eV, or −17 for K 3p. A shell may have gaps between its marks, so its centre is a mean and needn't be a level. Weight in a distant band can pull a mark far out, and the centre too.", "The U lowers the filled states of the shell that it acts on and raises the empty ones, so these figures depend on its size.", "The shares of the highest filled and the lowest empty state are means over any states that are degenerate with them. Those within 0.3 eV can differ, since a flatter band nearby can outweigh that state.", "The rest of the states lies in shells that aren't named, such as most elements' outer s, or in no orbital, as between the atoms. Most metals' empty p shells aren't projected on, so their neighbours' counts and shares take in part of that weight.", "The remaining notes are on the crystal's structure and ground state.", "In our tests on five chlorides and bromides, the gap in r²SCAN with a U was up to 1.5 eV too narrow. We have tested no fluoride, whose gap may be several eV too narrow.", "r²SCAN+U can choose the wrong magnetic order, or give one to a crystal that really has none."], "caution": "The crystal's structure or ground state is in some doubt; see the notes after the results.", "values": {"filled_shells": {"K 3p": {"electrons_per_atom": 6.0, "centre_eV": -11.06, "lower_mark_eV": -11.2, "upper_mark_eV": -11.0}, "Cu 3d": {"electrons_per_atom": 9.1, "centre_eV": -3.54, "lower_mark_eV": -5.7, "upper_mark_eV": -1.3}, "F 2p": {"electrons_per_atom": 5.8, "centre_eV": -3.08, "lower_mark_eV": -5.2, "upper_mark_eV": -1.8}}, "shares_within_0.3_eV_of_the_valence_band_top_percent": {"Cu 3d": 52, "F 2p": 46, "the rest": 2}, "shares_within_0.3_eV_of_the_conduction_band_bottom_percent": {"Cu 3d": 82, "F 2p": 14, "the rest": 4}, "shares_of_the_highest_filled_state_percent": {"Cu 3d": 50, "F 2p": 48, "the rest": 2}, "shares_of_the_lowest_empty_state_percent": {"Cu 3d": 83, "F 2p": 10, "the rest": 6}}, "structure": {"cell": {"a": 8.318, "b": 16.063, "c": 3.881}, "sites": [["K", "8p", 0.2527, 0.3772, 0], ["Cu", "2c", 0.5, 0, 0.5], ["Cu", "4j", 0, 0.2505, 0.5], ["Mg", "2d", 0, 0, 0.5], ["F", "2a", 0, 0, 0], ["F", "2b", 0.5, 0, 0], ["F", "4f", 0.25, 0.25, 0.5], ["F", "4h", 0.2373, 0, 0.5], ["F", "4i", 0, 0.2523, 0], ["F", "4j", 0, 0.1245, 0.5], ["F", "4j", 0, 0.3798, 0.5]], "relaxed_in": "r²SCAN+U (U = 3 eV on Cu)", "starting_structure": "a calculated one from the Materials Project"}, "ground_state": {"method": "r²SCAN+U", "program": "our DFT code", "energy_above_hull_meV_per_atom": 24, "magnetic_order": "antiferromagnetic"}, "notes_on_the_results": {"notes": ["The highest energy at which K 3p holds most of the states is −10.91 eV, and the next band begins 3.60 eV above that.", "The remaining notes are on the crystal's structure and ground state.", "Another structure of this formula, one from the Materials Project in space group Im-3, lies 18 meV per atom below the crystal.", "The electrons with a U may settle in several states, and this is the lowest that a search found in this cell."]}, "run_times": {"this_property": ["Our DFT code, r²SCAN+U single point with density of states (40 atoms, 4×4×4 k-mesh, 448-point k-mesh for the density of states, spin-polarised): 3.7 min on 16 vCPUs (Intel Xeon)."]}}